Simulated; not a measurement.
{"title": "The resistivity that dilute Ni adds to CuAl", "method": "Plane-wave PAW DFT in our DFT code, at 570 eV with a Fermi–Dirac smearing of 0.1 eV. In a small cell of 80 sites, r²SCAN relaxed each defect from one or more shaken starts with no symmetry, and the lowest end was searched for lower electronic and magnetic states in each functional but LAK, which is run without spin, and only where r²SCAN finds no moment. A moment that gains under 0.01 eV is dropped. That form, and up to two within 0.2 eV of it, were then relaxed with their symmetry held in a large cell of 240 sites at the crystal's own lattice, which chose between them. The resistivity is that of a lone defect in the infinite metal, to all orders in the large cell's self-consistent potential (on 3×3×3 k-points), and is averaged over its equivalent sites and orientations. One at.% is one defect for each 100 of the crystal's atoms. PBEsol, RPBE and LAK take the same structure, scaled to their own volume of the crystal. It's the cold, dilute limit, with no phonons, clusters or Kondo effect, and with no spin–orbit coupling unless that is named.", "our tests": "In our r²SCAN tests on about ten symmetric defects in six good metals, a denser mesh or a smearing of 0.04 eV changed the resistivity by at most 2%, and a cell of half the size by at most 4% (or 5% for one very weak scatterer). On 28 impurities' places, about twice as many fresh starts of the same kinds found nothing lower by more than about 0.01 eV, but other kinds of start often did. The functionals' spread is no bound on the error. Where H, B, C, N, O, F, P, S, Cl or Ar stands for a host atom, it was also searched from farther off that site. That found a lower form or pair at about one site in five, as their records say. Other guests had that search only in a few roomy hosts. About 600 of the searched sites also had a wider search in VASP, which led to a still lower form or pair at about 4% of them, so some of the rest probably have one too.", "lab check": "This method passed its lab check on elemental metals. The main method differed from the measured residual resistivities of 67 solutes and vacancies, in 12 elemental metals, by 30% on average, where our limit for passing is 35%. The 6 vacancies were off by a factor of 1.6 on average (5 too high), and the 12 solutes in cobalt by a factor of 1.6 on average (11 too low). The worst was a magnetic solute, too low by a factor of 4.9 in r²SCAN, but within a quarter in three other functionals. The main method differed from 6 less certain values, among them Ru's only two, by a factor of 2.3 on average. We found no measurement for Rh, Ir or a compound.", "host": {"formula": "CuAl", "structure": "space group C2/m", "space group": "C2/m (12)", "a, b and c in r²SCAN, Å": [11.977, 4.065, 6.856], "α, β and γ, degrees": [90.0, 124.9, 90.0]}, "defects": [{"defect": "Ni on the Al site 2d", "the added resistivity in the dilute limit, in µΩ·cm per at.%, as a mean over directions": {"r²SCAN": 6.98, "PBEsol": 6.48, "RPBE": 6.22, "LAK": 6.87}, "the methods' range, as % of their mean": 11, "that resistivity along each axis, in r²SCAN": {"a": 8.37, "b": 6.03, "c": 5.33}, "that resistivity from the small cell, in r²SCAN": {"relaxed": 7.58, "with the host's atoms left on their sites": 9.98}, "the relaxed defect, in r²SCAN": {"nearest atoms' distances from it, Å (and those of their sites in the perfect crystal)": ["2 Cu at 2.41 (2.38)", "4 Cu at 2.59 (2.55)", "4 Al at 2.66 (2.87)", "2 Al at 2.67 (2.88)"], "largest move of a host atom, Å": 0.24, "swelling of the crystal at a fixed number of sites, Å³, from the stress": -4.4, "Bader charge, e": -0.74}, "search": {"starts": 1}, "doubts": ["Some of these results are doubtful; see the notes after them."], "notes_on_the_results": {"doubts": ["In r²SCAN it lies 0.7 eV above two separate defects, Ni on the Cu site 4i (number 1) and Cu on the Al site 2d, so it's probably only metastable against parting into those."]}}, {"defect": "Ni on the Al site 4i (number 1)", "the added resistivity in the dilute limit, in µΩ·cm per at.%, as a mean over directions": {"r²SCAN": 7.3, "PBEsol": 6.73, "RPBE": 6.5, "LAK": 7.2}, "the methods' range, as % of their mean": 12, "that resistivity along each axis, in r²SCAN": {"a": 8.37, "b": 5.81, "c": 6.81}, "that resistivity from the small cell, in r²SCAN": {"relaxed": 7.77, "with the host's atoms left on their sites": 10.6}, "the relaxed defect, in r²SCAN": {"nearest atoms' distances from it, Å (and those of their sites in the perfect crystal)": ["1 Cu at 2.45 (2.41)", "1 Cu at 2.53 (2.50)", "2 Al at 2.60 (2.83)", "2 Al at 2.64 (2.87)", "2 Cu at 2.66 (2.56)", "1 Al at 2.70 (2.92)", "1 Cu at 2.70 (2.73)", "1 Cu at 2.75 (2.68)"], "largest move of a host atom, Å": 0.25, "distance from the site's middle, Å": 0.13, "swelling of the crystal at a fixed number of sites, Å³, from the stress": -4.6, "Bader charge, e": -0.61}, "search": {"starts": 1}, "doubts": ["Some of these results are doubtful; see the notes after them."], "notes_on_the_results": {"doubts": ["In r²SCAN it lies 0.9 eV above two separate defects, Ni on the Cu site 4i (number 1) and Cu on the Al site 4i (number 1), so it's probably only metastable against parting into those."]}}, {"defect": "Ni on the Al site 4i (number 2)", "the added resistivity in the dilute limit, in µΩ·cm per at.%, as a mean over directions": {"r²SCAN": 8.65, "PBEsol": 7.93, "RPBE": 7.49, "LAK": 8.57}, "the methods' range, as % of their mean": 14, "that resistivity along each axis, in r²SCAN": {"a": 10.4, "b": 6.8, "c": 8.2}, "that resistivity from the small cell, in r²SCAN": {"relaxed": 9.3, "with the host's atoms left on their sites": 10.8}, "the relaxed defect, in r²SCAN": {"nearest atoms' distances from it, Å (and those of their sites in the perfect crystal)": ["2 Cu at 2.50 (2.47)", "1 Al at 2.52 (2.75)", "2 Cu at 2.52 (2.49)", "2 Cu at 2.56 (2.60)", "1 Al at 2.67 (2.88)", "1 Cu at 2.70 (2.71)", "1 Cu at 2.71 (2.74)", "1 Al at 3.07 (3.19)"], "largest move of a host atom, Å": 0.26, "distance from the site's middle, Å": 0.13, "swelling of the crystal at a fixed number of sites, Å³, from the stress": -4.1, "Bader charge, e": -0.33}, "search": {"starts": 1}, "doubts": ["Some of these results are doubtful; see the notes after them."], "notes_on_the_results": {"doubts": ["In r²SCAN it lies 1.1 eV above two separate defects, Ni on the Cu site 4i (number 1) and Cu on the Al site 4i (number 2), so it's probably only metastable against parting into those."]}}, {"defect": "Ni on the Cu site 2a", "the added resistivity in the dilute limit, in µΩ·cm per at.%, as a mean over directions": {"r²SCAN": 1.02, "PBEsol": 0.941, "RPBE": 0.951, "LAK": 1.06}, "the methods' range, as % of their mean": 12, "that resistivity along each axis, in r²SCAN": {"a": 1.41, "b": 0.694, "c": 1.01}, "that resistivity from the small cell, in r²SCAN": {"relaxed": 1.1, "with the host's atoms left on their sites": 1.33}, "the relaxed defect, in r²SCAN": {"nearest atoms' distances from it, Å (and those of their sites in the perfect crystal)": ["4 Al at 2.44 (2.50)", "2 Al at 2.51 (2.60)", "2 Cu at 2.55 (2.54)", "2 Cu at 2.56 (2.54)"], "largest move of a host atom, Å": 0.09, "swelling of the crystal at a fixed number of sites, Å³, from the stress": -2.3, "Bader charge, e": -1.89}, "search": {"starts": 1}}, {"defect": "Ni on the Cu site 4i (number 1)", "the added resistivity in the dilute limit, in µΩ·cm per at.%, as a mean over directions": {"r²SCAN": 0.921, "PBEsol": 0.838, "RPBE": 0.865, "LAK": 0.975}, "the methods' range, as % of their mean": 15, "that resistivity along each axis, in r²SCAN": {"a": 1.09, "b": 0.777, "c": 0.83}, "that resistivity from the small cell, in r²SCAN": {"relaxed": 0.976, "with the host's atoms left on their sites": 1.21}, "the relaxed defect, in r²SCAN": {"nearest atoms' distances from it, Å (and those of their sites in the perfect crystal)": ["1 Al at 2.33 (2.35)", "1 Al at 2.38 (2.43)", "2 Al at 2.47 (2.54)", "2 Al at 2.56 (2.62)", "1 Cu at 2.58 (2.56)", "2 Cu at 2.63 (2.61)", "1 Cu at 2.65 (2.66)", "1 Al at 2.69 (2.76)"], "largest move of a host atom, Å": 0.08, "swelling of the crystal at a fixed number of sites, Å³, from the stress": -2.2, "Bader charge, e": -2.46}, "search": {"starts": 1}}, {"defect": "Ni on the Cu site 4i (number 2)", "the added resistivity in the dilute limit, in µΩ·cm per at.%, as a mean over directions": {"r²SCAN": 1.1, "PBEsol": 0.987, "RPBE": 0.994, "LAK": 1.14}, "the methods' range, as % of their mean": 14, "that resistivity along each axis, in r²SCAN": {"a": 1.26, "b": 0.87, "c": 1.08}, "that resistivity from the small cell, in r²SCAN": {"relaxed": 1.16, "with the host's atoms left on their sites": 1.43}, "the relaxed defect, in r²SCAN": {"nearest atoms' distances from it, Å (and those of their sites in the perfect crystal)": ["1 Al at 2.43 (2.45)", "2 Al at 2.48 (2.51)", "2 Al at 2.50 (2.56)", "1 Al at 2.51 (2.57)", "1 Cu at 2.59 (2.57)", "1 Al at 2.62 (2.70)", "2 Cu at 2.64 (2.62)", "1 Cu at 2.69 (2.70)", "1 Cu at 3.02 (3.03)"], "largest move of a host atom, Å": 0.08, "distance from the site's middle, Å": 0.07, "swelling of the crystal at a fixed number of sites, Å³, from the stress": -2.2, "Bader charge, e": -2.08}, "search": {"starts": 1}}], "where it sits": {"about": "Each place's energy over the lowest one's, in eV, with any host atom that it replaces returned to the crystal. Vibrations are left out, and this doesn't say how much dissolves. The energies depend on the host's chemical potentials, and are given at the two outer bounds, where one of its own point defects costs nothing. A compound that forms a second phase first can stop an eV or more short of either. A functional is left out if those defects lack it, or if in it they would form by themselves. A place that is lowest at both bounds is lowest at any composition, and otherwise these don't settle it.", "at the bound that is rich in Cu": {"on the Al site 2d": {"r²SCAN": 0.71, "PBEsol": 0.64, "RPBE": 0.63}, "on the Al site 4i (number 1)": {"r²SCAN": 1.23, "PBEsol": 1.16, "RPBE": 1.07}, "on the Al site 4i (number 2)": {"r²SCAN": 1.62, "PBEsol": 1.56, "RPBE": 1.44}, "on the Cu site 2a": {"r²SCAN": 0.16, "PBEsol": 0.13, "RPBE": 0.13}, "on the Cu site 4i (number 1)": {"r²SCAN": 0.0, "PBEsol": 0.0, "RPBE": 0.0}, "on the Cu site 4i (number 2)": {"r²SCAN": 0.05, "PBEsol": 0.05, "RPBE": 0.05}}, "at the bound that is rich in Al": {"on the Al site 2d": {"r²SCAN": 1.61, "PBEsol": 1.57, "RPBE": 1.43}, "on the Al site 4i (number 1)": {"r²SCAN": 2.13, "PBEsol": 2.09, "RPBE": 1.87}, "on the Al site 4i (number 2)": {"r²SCAN": 2.52, "PBEsol": 2.49, "RPBE": 2.23}, "on the Cu site 2a": {"r²SCAN": 0.16, "PBEsol": 0.13, "RPBE": 0.13}, "on the Cu site 4i (number 1)": {"r²SCAN": 0.0, "PBEsol": 0.0, "RPBE": 0.0}, "on the Cu site 4i (number 2)": {"r²SCAN": 0.05, "PBEsol": 0.05, "RPBE": 0.05}}, "halfway between those": {"on the Al site 2d": {"r²SCAN": 1.16, "PBEsol": 1.11, "RPBE": 1.03}, "on the Al site 4i (number 1)": {"r²SCAN": 1.68, "PBEsol": 1.63, "RPBE": 1.47}, "on the Al site 4i (number 2)": {"r²SCAN": 2.07, "PBEsol": 2.03, "RPBE": 1.84}, "on the Cu site 2a": {"r²SCAN": 0.16, "PBEsol": 0.13, "RPBE": 0.13}, "on the Cu site 4i (number 1)": {"r²SCAN": 0.0, "PBEsol": 0.0, "RPBE": 0.0}, "on the Cu site 4i (number 2)": {"r²SCAN": 0.05, "PBEsol": 0.05, "RPBE": 0.05}}}, "series": ["The resistivity of Ni in place of an atom in conductors for wiring", "The resistivity of foreign atoms on the Al site 2d of CuAl", "The resistivity of foreign atoms on the Al site 4i (number 1) of CuAl", "The resistivity of foreign atoms on the Al site 4i (number 2) of CuAl", "The resistivity of foreign atoms on the Cu site 2a of CuAl", "The resistivity of foreign atoms on the Cu site 4i (number 1) of CuAl", "The resistivity of foreign atoms on the Cu site 4i (number 2) of CuAl"], "structures, in r²SCAN": {"crystal": {"primitive vectors, Å": [[0.0, -4.0646, 0.0], [-5.9887, 2.0323, 0.0005], [-2.067, 2.0323, -5.6235]], "atoms, Å": ["Al -4.0278 0 -2.8115", "Al -2.0112 -2.0323 -3.0278", "Al -6.0445 2.0323 -2.5952", "Al -1.4504 -2.0323 -0.0246", "Al -6.6052 2.0323 -5.5984", "Cu 0 0 0", "Cu -5.9096 0 -4.2724", "Cu -2.146 0 -1.3506", "Cu -3.792 -2.0323 -1.2823", "Cu -4.2636 2.0323 -4.3407"], "supercell, in primitive vectors": [[4, 1, 1], [-2, 1, 1], [-1, -3, 1]]}, "Ni on the Al site 2d": {"place in the crystal, Å": [-4.028, 0.0, -2.811], "nearest atoms, from there": ["Ni 0 0 0", "Cu -1.882 0 -1.502", "Cu 1.882 0 1.502", "Cu -0.274 -2.062 -1.544", "Cu 0.274 -2.062 1.544", "Cu -0.274 2.062 -1.544", "Cu 0.274 2.062 1.544", "Al -1.908 -1.828 0.266", "Al 1.908 -1.828 -0.266", "Al -1.908 1.828 0.266", "Al 1.908 1.828 -0.266", "Al 0.509 0 -2.619", "Al -0.509 0 2.619", "Cu -1.959 2.034 2.829", "Cu -1.959 -2.034 2.829", "Cu 1.959 2.034 -2.829", "Cu 1.959 -2.034 -2.829", "Al -3.992 0 -0.245", "Al 3.992 0 0.245", "Al 0 -4.051 0", "Al 0 4.051 0", "Al -2.585 -2.036 -2.788", "Al 2.585 -2.036 2.788", "Al -2.585 2.036 -2.788", "Al 2.585 2.036 2.788", "Al -3.407 0 2.782", "Al 3.407 0 -2.782"]}, "Ni on the Al site 4i (number 1)": {"place in the crystal, Å": [-2.011, -2.032, -3.028], "nearest atoms, from there": ["Ni 0.007 0 0.134", "Cu 2.097 0 -1.291", "Cu -1.794 0 1.787", "Cu -0.061 0 -2.565", "Al 1.817 -1.849 0.398", "Al 1.817 1.849 0.398", "Al -1.83 -1.902 0.123", "Al -1.83 1.902 0.123", "Cu -2.282 0 -1.392", "Cu -0.164 -2.105 1.755", "Cu -0.164 2.105 1.755", "Al 0.596 0 2.768", "Al 1.38 -2.026 -2.557", "Al 1.38 2.026 -2.557", "Al -1.499 2.03 -2.661", "Al -1.499 -2.03 -2.661", "Al 3.972 0 0.204", "Al -3.997 0 0.442", "Al 0.024 -4.08 0.021", "Al 0.024 4.08 0.021", "Cu 2.02 -2.042 3.028", "Cu 2.02 2.042 3.028", "Cu 2.132 0 -3.887", "Cu 3.723 -2.042 -1.281", "Cu 3.723 2.042 -1.281", "Al -2.53 2.036 3.028", "Al -2.53 -2.036 3.028"]}, "Ni on the Al site 4i (number 2)": {"place in the crystal, Å": [-1.45, -2.032, -0.025], "nearest atoms, from there": ["Ni 0.019 0 0.134", "Cu -0.7 -2.008 -1.283", "Cu -0.7 2.008 -1.283", "Cu 1.433 -2.08 0.036", "Cu 1.433 2.08 0.036", "Cu -0.766 2.068 1.289", "Cu -0.766 -2.068 1.289", "Cu -2.331 0 -1.214", "Al -0.367 0 2.625", "Al 2.693 0 0.073", "Cu -2.393 0 1.355", "Al -0.517 0 -2.892", "Al 1.393 -2.025 -2.533", "Al 1.393 2.025 -2.533", "Al 1.517 2.055 2.591", "Al 1.517 -2.055 2.591", "Al -3.085 2.033 0.054", "Al -3.085 -2.033 0.054", "Al -0.013 -4.08 -0.007", "Al -0.013 4.08 -0.007", "Al -2.559 -2.022 -2.776", "Al -2.559 2.022 -2.776", "Cu 3.646 2.014 -1.233", "Cu 3.646 -2.014 -1.233", "Cu 3.608 2.024 1.361", "Cu 3.608 -2.024 1.361", "Al 3.397 0 -2.764"]}, "Ni on the Cu site 2a": {"place in the crystal, Å": [0.0, 0.0, 0.0], "nearest atoms, from there": ["Ni 0 0 0", "Al -1.412 -1.993 -0.031", "Al 1.412 1.993 0.031", "Al 1.412 -1.993 0.031", "Al -1.412 1.993 -0.031", "Al 0.042 0 2.511", "Al -0.042 0 -2.511", "Cu -2.165 0 -1.349", "Cu 2.165 0 1.349", "Cu -2.216 0 1.275", "Cu 2.216 0 -1.275", "Al -1.967 2.035 2.809", "Al -1.967 -2.035 2.809", "Al 1.967 2.035 -2.809", "Al 1.967 -2.035 -2.809", "Cu 0 -4.069 0", "Cu 0 4.069 0", "Al -2.017 -2.024 -3.029", "Al 2.017 2.024 3.029", "Al 2.017 -2.024 3.029", "Al -2.017 2.024 -3.029", "Cu -3.795 -2.034 -1.277", "Cu 3.795 2.034 1.277", "Cu 3.795 -2.034 1.277", "Cu -3.795 2.034 -1.277", "Al -4.545 0 0.024", "Al 4.545 0 -0.024"]}, "Ni on the Cu site 4i (number 1)": {"place in the crystal, Å": [-5.91, 0.0, -4.272], "nearest atoms, from there": ["Ni 0.015 0 0.025", "Al 1.851 0 1.459", "Al -2.06 0 1.2", "Al -0.675 -1.993 -1.262", "Al -0.675 1.993 -1.262", "Cu -2.155 0 -1.365", "Al -0.14 -1.975 1.646", "Al -0.14 1.975 1.646", "Cu 0.045 0 -2.627", "Cu 1.661 -2.046 -0.061", "Cu 1.661 2.046 -0.061", "Al 2.334 0 -1.346", "Cu 1.696 2.033 -2.7", "Cu 1.696 -2.033 -2.7", "Cu 0.004 -4.072 0", "Cu 0.004 4.072 0", "Cu 2.12 -2.035 2.992", "Cu 2.12 2.035 2.992", "Cu -2.223 2.036 2.922", "Cu -2.223 -2.036 2.922", "Cu -4.347 0 -0.068", "Al -3.602 2.031 -1.379", "Al -3.602 -2.031 -1.379", "Al -1.53 0 4.237", "Al 1.377 0 4.299", "Al -2.206 0 -3.95"]}, "Ni on the Cu site 4i (number 2)": {"place in the crystal, Å": [-3.792, -2.032, -1.282], "nearest atoms, from there": ["Ni -0.007 0 -0.068", "Al -0.718 1.992 1.256", "Al -0.718 -1.992 1.256", "Al 1.769 0 -1.721", "Al -0.245 -2.008 -1.508", "Al -0.245 2.008 -1.508", "Al -2.217 0 -1.265", "Cu -2.204 0 1.3", "Al 2.268 0 1.223", "Cu -0.045 0 2.62", "Cu 1.652 -2.048 -0.069", "Cu 1.652 2.048 -0.069", "Cu -0.477 0 -3.048", "Cu 1.601 2.034 2.569", "Cu 1.601 -2.034 2.569", "Cu -0.001 -4.07 -0.008", "Cu -0.001 4.07 -0.008", "Cu -2.116 -2.036 -2.993", "Cu -2.116 2.036 -2.993", "Cu -4.345 0 -0.069", "Al -3.652 2.03 1.257", "Al -3.652 -2.03 1.257", "Al -2.135 0 3.88", "Al 3.738 -2.033 -1.312", "Al 3.738 2.033 -1.312"]}}, "run_times": ["r²SCAN relaxation of the perfect crystal in our DFT code (10 atoms): 43 s on 8 vCPUs (AMD EPYC).", "r²SCAN relaxations from several starts, without symmetry, in our DFT code, 6 runs (80 atoms): 364 to 1,167 s each on 16 vCPUs (AMD EPYC, AMD EPYC 9755, Intel Xeon, Intel Xeon 6975P-C).", "r²SCAN search for lower electronic states in our DFT code, 6 runs (80 atoms): 365 to 3,365 s each on 16 vCPUs (AMD EPYC, AMD EPYC 9755, Intel Xeon, Intel Xeon 6975P-C, Intel Xeon Platinum 8488C).", "PBEsol stresses of the perfect crystal, for its volume, in our DFT code (10 atoms): 108 s on 8 vCPUs (AMD EPYC).", "PBEsol search for lower electronic states in our DFT code, 6 runs (80 atoms): 196 to 559 s each on 16 vCPUs (AMD EPYC, AMD EPYC 9R45, Intel Xeon, Intel Xeon 6975P-C, Intel Xeon Platinum 8488C).", "RPBE stresses of the perfect crystal, for its volume, in our DFT code (10 atoms): 80 s on 8 vCPUs (AMD EPYC).", "RPBE search for lower electronic states in our DFT code, 6 runs (80 atoms): 236 to 756 s each on 16 vCPUs (AMD EPYC, Intel Xeon, Intel Xeon 6975P-C).", "r²SCAN relaxation in our DFT code, 2 runs (240 atoms): 208 to 271 s each on 16 vCPUs (AMD EPYC, AMD EPYC 9R45).", "r²SCAN residual resistivity in our DFT code, 17 runs (80 to 240 atoms): 158 to 1,669 s each on 16 vCPUs (AMD EPYC, AMD EPYC 9755, AMD EPYC 9R45, Intel Xeon, Intel Xeon 6975P-C).", "PBEsol residual resistivity in our DFT code, 3 runs (240 atoms): 564 to 1,074 s each on 16 vCPUs (AMD EPYC, Intel Xeon).", "RPBE residual resistivity in our DFT code, 5 runs (240 atoms): 380 to 1,500 s each on 16 vCPUs (AMD EPYC, Intel Xeon).", "LAK stresses of the perfect crystal, for its volume, in our DFT code (10 atoms): 170 s on 8 vCPUs (AMD EPYC).", "LAK residual resistivity in our DFT code, 2 runs (240 atoms): 500 to 1,045 s each on 16 vCPUs (AMD EPYC, AMD EPYC 9755).", "r²SCAN single point on the perfect supercell in our DFT code, 2 runs (80 to 240 atoms): 45 to 86 s each on 16 vCPUs (AMD EPYC).", "PBEsol single point on the perfect supercell in our DFT code (240 atoms): 87 s on 16 vCPUs (AMD EPYC).", "RPBE single point on the perfect supercell in our DFT code (240 atoms): 68 s on 16 vCPUs (AMD EPYC).", "r²SCAN stresses of the perfect crystal, for its volume, in our DFT code (10 atoms): 105 s on 8 vCPUs (AMD EPYC).", "r²SCAN relaxation in our DFT code, in which at least one calculation stopped for want of memory, 4 runs: 230 to 932 s each on 16 vCPUs (AMD EPYC, Intel Xeon, Intel Xeon 6975P-C).", "r²SCAN relaxation in our DFT code, 4 runs (240 atoms): 20 to 24 s each on one H100.", "r²SCAN residual resistivity in our DFT code, in which at least one calculation stopped for want of memory: 510 s on 16 vCPUs (Intel Xeon).", "r²SCAN residual resistivity in our DFT code (240 atoms): 44 s on one H100.", "PBEsol residual resistivity in our DFT code, in which at least one calculation stopped for want of memory, 3 runs: 276 to 413 s each on 16 vCPUs (AMD EPYC, Intel Xeon 6975P-C).", "PBEsol residual resistivity in our DFT code, 3 runs (240 atoms): 28 to 33 s each on one H100.", "LAK residual resistivity in our DFT code, in which at least one calculation stopped for want of memory, 4 runs: 300 to 699 s each on 16 vCPUs (AMD EPYC, Intel Xeon, Intel Xeon 6975P-C).", "LAK residual resistivity in our DFT code, 4 runs (240 atoms): 38 to 69 s each on one H100.", "RPBE residual resistivity in our DFT code, in which at least one calculation stopped for want of memory: 352 s on 16 vCPUs (AMD EPYC).", "RPBE residual resistivity in our DFT code (240 atoms): 59 s on one H100."]}